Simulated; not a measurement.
{"formula": "WSe2", "space_group": "P6_3/mmc", "property": "point defect", "of": {"defect": "Ni on W's site"}, "method": {"name": "HSE06 supercell at one k-point, with the atoms relaxed from where r²SCAN+rVV10 left them after a search in PBEsol, and corrected for its size, with r²SCAN+rVV10's changes of energy in a larger supercell of 114 atoms", "program": "VASP 6.6.1, with our DFT code for the band gap and the permittivities, and pydefect 0.10.1 for the correction", "known_error": "Twelve levels of V to Ni in five semiconductors, none an oxide or halide, lay 0.2 eV too near the valence band on average and up to 0.75; those tests had no larger supercell and no relaxation in the hybrid. This method failed a later check on 3d metals on a host atom's site, though it would have passed without the cases in Ge. It missed 10 of 29 measured levels, and we allowed at most a fifth. With each missed one put at a band edge, it was off by 22% of the gap on average, and a guess of mid-gap by 22%. That leaves out 16 more, which it hadn't settled or hadn't been run for. Of the 14 in hosts other than Ge it missed 1, and was off by 9%, against that guess's 22%."}, "notes": ["Charges from +2 to −4 were calculated, in a supercell of 54 atoms whose images lie 9.9 Å apart. There, at one mean-value k-point, away from Γ, VASP relaxed 47 defect structures with PBEsol, and then, with r²SCAN+rVV10, the best at each charge that the defect held. A relaxation stops, often at its first step in the second functional, once it is predicted to gain under 4 meV more in the first or 8 meV in the second, and that gain is counted. One that runs out of steps may have up to 50 meV left. The size correction (after Kumagai and Oba) uses a static permittivity of 6.4 to 14.6 by axis.", "Only the nearest neighbours are listed, so longer bonds may be left out.", "The remaining notes are on the crystal's structure and ground state.", "The gap in r²SCAN+rVV10 is typically 20 to 30% too narrow, by our tests."], "caution": "Some of these results are doubtful; see the notes after them.", "values": {"host_band_gap_eV": 1.52, "stable_charges": [1, 0, -1, -2], "further_charges_may_be_stable": true, "transition_levels": [{"charges": "+1/0", "above_valence_band_eV": 0.16, "below_conduction_band_eV": 1.36}, {"charges": "0/-1", "above_valence_band_eV": 0.64, "below_conduction_band_eV": 0.88}, {"charges": "-1/-2", "above_valence_band_eV": 1.35, "below_conduction_band_eV": 0.17}], "capture_of_a_carrier": {"charge_before": 0, "captures": "electron", "zero_phonon_line_eV": 0.88, "relaxation_energy_eV": 0.06, "mean_phonon_energy_meV": null, "huang_rhys_factor": null, "classical_barrier_to_nonradiative_capture_eV": null, "emission_peak_if_radiative_eV": 0.81, "emission_width_at_300_K_eV": 0.14}}, "structure": {"cell": {"a": 3.3, "c": 13.149}, "sites": [["W", "2c", "1/3", "2/3", 0.25], ["Se", "4f", "1/3", "2/3", 0.6233]], "relaxed_in": "r²SCAN+rVV10", "starting_structure": "a measured one from the Crystallography Open Database"}, "ground_state": {"method": "r²SCAN+rVV10", "program": "our DFT code", "energy_above_hull_meV_per_atom": 0, "magnetic_order": "none"}, "notes_on_the_results": {"notes": ["VASP then relaxed the perfect cell and eight of the defect's structures in HSE06, on the same lattice but without dispersion forces. The perfect cell's atoms moved by up to 0.02 Å, which gained 0.13 eV, and the defect's structures were given the same moves beforehand. The valence-band top is the perfect cell's highest level, moved by r²SCAN's step from its k-point to the true top. The gap of 1.52 eV is HSE06's by our DFT code on r²SCAN's structure, plus the 0.02 eV by which relaxing widened it at the cell's k-point. These values leave out spin–orbit coupling, which narrows the ground state's gap by 0.08 eV.", "With r²SCAN+rVV10, VASP also relaxed the states that are stable or nearly so in a larger supercell, of 114 atoms whose images lie 14.4 Å apart, and corrected them likewise. That changed their energies by +0.56 eV at +2, +0.21 eV at +1, +0.27 eV at 0, +0.20 eV at −1, +0.20 eV at −2 and +0.27 eV at −3. HSE06 wasn't run in that cell, and its energies at those charges are given the same changes.", "As the Fermi level rises through the gap, the defect's charge goes from +1 to 0, then −1, then −2. (+1/0) lies 0.16 eV above the valence-band top and 1.36 eV below the conduction-band bottom. (0/−1) lies 0.64 eV above the valence-band top and 0.88 eV below the conduction-band bottom. (−1/−2) lies 1.35 eV above the valence-band top and 0.17 eV below the conduction-band bottom.", "Counting from the valence-band top, the study from r²SCAN+rVV10's energies, in HSE06's gap of 1.50 eV on r²SCAN's structure, has (+1/0) at 0.19 eV; (0/−1) at 0.65 eV; (−1/−2) at 1.28 eV.", "At a charge of −2, it has 5 Se at 2.29 to 2.51 Å, where W had 6 Se at 2.52 Å (of which 1 Se is now 3.37 Å away), and lies 0.7 Å off the site. At a charge of −1, with one unpaired electron and 64% of the atoms' spin on three W, it has 5 Se at 2.30 to 2.51 Å, where W had 6 Se at 2.52 Å (of which 1 Se is now 3.37 Å away), and lies 0.6 Å off the site. At a charge of 0, it has 5 Se at 2.30 to 2.52 Å, where W had 6 Se at 2.52 Å (of which 1 Se is now 3.37 Å away), and lies 0.6 Å off the site. At a charge of +1, with one unpaired electron and 69% of the atoms' spin on two W, it has 5 Se at 2.30 to 2.52 Å, where W had 6 Se at 2.52 Å (of which 1 Se is now 3.37 Å away), and lies 0.6 Å off the site.", "The defect's own relaxation in HSE06 gained 0.01 eV at +2, 0.01 eV at +1, 0.01 eV at 0, 0.02 eV at −1, 0.02 eV at −2, 0.01 eV at −3 and 0.02 eV at −4.", "At a charge of 0 the defect can capture an electron from the conduction-band bottom, which frees 0.88 eV. The atoms then move, by 10.9 amu^½ Å in mass-weighted distance, and give 0.06 eV to phonons, so the emission peaks at 0.81 eV. They relax too little within the cell for the phonons' energy to be told from noise, but by a classical estimate the band is 0.14 eV wide at half its height at 300 K. As it came, that energy is 15 meV, for a Huang–Rhys factor of 4.3, which is only for information. The two states' parabolas cross 2.6 eV up, which is the classical barrier to capture without light. Any error in HSE06's gap passes into these energies. This isn't the light of a transition within Ni's own d or f shells, which wasn't calculated. With so little relaxation the barrier can't be told from noise either. In our one test, HSE06 put the emission of C in GaN 0.6 eV too low.", "Where Ni has a partly filled d or f shell, its levels are less sure, since its starting structures and spins come from semilocal functionals, and a hybrid too can misplace such a shell. At a charge of −4 a state with two unpaired electrons lay lowest in PBEsol, but had some of its charge in a band. So the one that was kept, with no unpaired electrons, may be an excited state, and that charge more stable than it seems. That near the conduction-band bottom, and at so high a charge, (−1/−2) may not lie in the gap at all, given the error of the correction for the cell's size.", "These further numbers aren't settled. Another state at a charge of −4 isn't counted, since a carrier is held only weakly or loosely, and a distortion that wasn't calculated might trap it. If it is counted, then by HSE06's own states, at +2, +1, 0, −1, −2, −3 and −4, (−2/−4) lies 0.02 eV below the conduction-band bottom.", "In r²SCAN another spin lay about as low at a charge of 0 and −2. The hybrid may not have been run with that spin, so such a charge may be more stable than it seems here.", "The functionals r²SCAN+rVV10 and HSE06 agree that this defect can turn positive (a donor level) or negative (an acceptor level), and that it is stable at a charge of +1, 0, −1 and −2. A level counts here however deep it is, and needn't dope the crystal. Further charges may be stable in each. Of the levels that can be compared, (−1/−2) differs most: r²SCAN+rVV10 and HSE06 put it 85% and 89% of the way up their gaps, and differ by 4% of the gap. These results aren't independent: the hybrid starts from r²SCAN+rVV10's structures and spins and tries no other charge, and r²SCAN+rVV10 takes HSE06's band edges. The defect wasn't calculated in DD-RSH-CAM.", "Across a series of dopants on W's site in this crystal, r²SCAN+rVV10, HSE06 and DD-RSH-CAM mostly agree on the trend of the levels that all three give as values. Among 15 dopants, 109 pairs of those levels have the same charges and lie at least 5% of the gap apart in some functional, and all three put 108 of these pairs in the same order. That leaves out any level that one of them doesn't settle, on which they may agree less. On whether a dopant can turn positive, negative, both or neither anywhere in the gap, they agree for 13 of the 15 whose stable charges all three give."]}, "run_times": {"this_property": ["Our DFT code, r²SCAN single point, 2 runs (6 atoms): 4 s (363 k-points) and 6 s (98 k-points) on 4 vCPUs.", "Our DFT code, r²SCAN single point with band energies, 3 runs (6 atoms): from 4 s (98 k-points, bands at 27 k-points) to 15 s (243 k-points, bands at 4 k-points) on 4 vCPUs, summing to 28 s.", "Our DFT code, HSE06 single point with band energies (6 atoms, 128 k-points, bands at 3 k-points): 21 s on 16 vCPUs (AMD EPYC).", "Our DFT code, r²SCAN DFPT Γ-point phonons, permittivity and Born charges with their ground state (6 atoms, 128 k-points, further k-points of its own for the field's response): 44 s on 4 vCPUs (AMD EPYC 9R45).", "pydefect, finite-size charge corrections, 69 runs: 1 to 5 s each on 4 vCPUs, summing to 2.8 min.", "Its runs, timed or not, include those on the perfect crystal, and the semilocal search for the defect's structures."]}}